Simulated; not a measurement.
{"property": "migration barrier of a dopant or an impurity", "host": "GeO2", "host_structure": "rutile", "guest": "As", "defect": "interstitial As", "charge": 5, "unpaired_electrons": 0, "choice_of_charge": "A rough first look in r²SCAN tried the charges +5, +3, +1 and −1. This one was taken as the lowest of those over part of the gap. It needn't be the stable one at a given Fermi level.", "definition": "The highest point of the lowest path that was found on which the guest can travel without end in at least one direction, counted from the defect's lowest form (a form is a relaxed local minimum), at a fixed charge and spin. As for diffusion in equilibrium, the path needn't pass through that form, though a guest that starts there has to get out of it first. The guest may take a host atom's site while that atom stays beside it (within 3.3 Å for the lowest form, unless the path has a lower one, and about 4.7 Å on the way, or 0.3 Å more in the larger cell). It leaves out the energy to form the defect, and any trapping at others.", "method": "Plane-wave PAW DFT in our DFT code, on the host's r²SCAN lattice, with the supercell fixed and all atoms free. Forms were relaxed from many starts and joined by climbing-image elastic bands, in r²SCAN at 420 eV, in 96 sites with one mean-value k-point. The search then went on from its low forms and hops in 288 sites with one mean-value k-point. In all it took 108 relaxations and 83 bands in r²SCAN. r²SCAN's barrier is from single points on the deciding structures, at 520 eV with 2×2×2 k-points. HSE06's adds to each of those the change from r²SCAN to HSE06 in the 96-site cell, where both relaxed the forms and the bands. HSE06 had no search of its own. The barrier has no spin polarisation. Single points at 420 eV, with the searches' k-points, then tested the lowest form and the highest saddle against r²SCAN's triplet and, if that lay under 2.5 eV above, against a start with opposite spins. Warnings about magnetism can come from those. A charged cell has a uniform background, and no correction, which would nearly cancel in a barrier. There is no zero-point, thermal, spin–orbit or added dispersion term.", "known_errors": "Against measured barriers of interstitials, r²SCAN missed 13 in covalent semiconductors, mostly silicon, by 0.11 eV on average (at worst 0.75 too low); 5 of H, Li and He in TiO₂, SnO₂ and In₂O₃ by 0.42 eV on average (at worst 1.15 too low); and 10 loosely measured ones, most in nitrides, by 0.43 eV on average (at worst 1.15 too low). HSE06 did about as well. None was of a halogen or in HfO₂, ZrO₂ or Al₂O₃, and a measured barrier can include trapping or be along a harder direction. The search can miss a lower form or path. A second one, with other random starts and twice the effort, moved 3 of 97 barriers by over 0.1 eV. VASP, on the same structures, came within 0.02 eV of 18 r²SCAN barriers of closed-shell defects in hosts with a gap, on average, and 0.11 at worst.", "migration_barrier_eV": {"r2SCAN": 1.4, "HSE06": 1.46}, "r2SCAN_barrier_is_for_travel": "along [1 0 0]", "directions": {"about": "These are r²SCAN's as relaxed, and those by extent count from form A. Directions and planes are in the conventional cell, and stand for their equivalents, which together may span more dimensions than one path does. All but the lowest had a lighter search, and so are upper bounds.", "r2SCAN_barriers_by_extent_of_travel_eV": {"along [1 0 0]": 1.4, "within the (0 0 1) plane": 2.07, "in all three dimensions": 2.08}, "if_it_never_rests_on_a_host_site": {"r2SCAN_barrier_eV": 1.71, "from_a_form_whose_r2SCAN_energy_is_eV": 0.37, "which_is": "As between the sites. Nearest to the guest are 4 O at 1.71 to 1.78 Å and 2 O at 2.08 Å."}}, "path": {"about": "Structures and energies here are r²SCAN's as relaxed, before the final single points, and energies count from form A. A letter stands for all of a form's copies by symmetry, and a hop may be taken either way. Up to five of the lowest forms are listed, with those on the path. Other atoms than those named may lie well off their sites.", "forms": {"A": {"r2SCAN_energy_eV": 0.0, "is": "As on a site of Ge, with a displaced Ge atom 4.8 Å from it. Nearest to the guest are 6 O at 1.76 to 1.90 Å."}, "B": {"r2SCAN_energy_eV": 0.05, "is": "As on a site of Ge, with a displaced Ge atom 2.8 Å from it. Nearest to the guest are 6 O at 1.76 to 1.93 Å."}, "C": {"r2SCAN_energy_eV": 0.11, "is": "As on a site of Ge, with a displaced Ge atom 3.3 Å from it. Nearest to the guest are 6 O at 1.82 to 1.87 Å."}, "D": {"r2SCAN_energy_eV": 0.37, "is": "As between the sites. Nearest to the guest are 4 O at 1.71 to 1.78 Å and 2 O at 2.08 Å."}, "E": {"r2SCAN_energy_eV": 0.5, "is": "As on a site of Ge, with a displaced Ge atom 3.6 Å from it. Nearest to the guest are 6 O at 1.79 to 1.97 Å."}, "F": {"r2SCAN_energy_eV": 0.62, "is": "As on a site of Ge, with a displaced Ge atom 2.9 Å from it. Nearest to the guest are 6 O at 1.75 to 2.07 Å."}, "G": {"r2SCAN_energy_eV": 0.76, "is": "As 0.4 Å from a site of Ge, with a displaced Ge atom 2.6 Å from it. Nearest to the guest are 5 O at 1.69 to 1.90 Å."}, "H": {"r2SCAN_energy_eV": 0.98, "is": "As between the sites. Nearest to the guest are 6 O at 1.75 to 1.86 Å."}}, "hops": [{"hop": 1, "between": ["B", "A"], "largest_moves": "Ge by 1.5 Å, Ge by 1.4 Å and Ge by 1.1 Å", "r2SCAN_energies_along_it_eV": [0.05, 0.54, 0.63, 0.84, 0.11, 0.0]}, {"hop": 2, "between": ["F", "A"], "largest_moves": "Ge by 1.3 Å", "r2SCAN_energies_along_it_eV": [0.62, 0.84, 0.3, 0.04, 0.0]}, {"hop": 3, "between": ["F", "E"], "largest_moves": "Ge by 1.4 Å", "r2SCAN_energies_along_it_eV": [0.62, 0.95, 1.23, 0.87, 0.5]}, {"hop": 4, "between": ["E", "C"], "largest_moves": "Ge by 1.2 Å", "r2SCAN_energies_along_it_eV": [0.5, 0.8, 0.39, 0.14, 0.11]}, {"hop": 5, "between": ["G", "F"], "largest_moves": "Ge by 1.4 Å", "r2SCAN_energies_along_it_eV": [0.76, 1.03, 1.4, 0.97, 0.62], "is_the_highest": true}, {"hop": 6, "between": ["D", "G"], "largest_moves": "As by 1.5 Å", "r2SCAN_energies_along_it_eV": [0.37, 0.53, 1.4, 1.07, 0.76]}, {"hop": 7, "between": ["H", "D"], "largest_moves": "Ge by 1.1 Å", "r2SCAN_energies_along_it_eV": [0.98, 1.12, 0.81, 0.45, 0.37]}], "a_sequence_of_hops_that_repeats": [1, 2, 3, 4, 4, 3, 5, 6, 7, 7, 6, 5, 2, 1], "at_the_highest_saddle": "Nearest to the guest are 5 O at 1.70 to 1.98 Å."}, "r2SCAN_as_relaxed_by_sites_in_the_supercell_eV": {"96": 1.24, "288": 1.4, "96, for the larger cell's form and saddle": 1.13}, "structures": {"about": "The cells are the host's r²SCAN ones. The atoms are those within 4.5 Å of the guest, in Å from it, as r²SCAN relaxed them. The saddle needn't lie beside the lowest form.", "space_group": "P4_2/mnm (136)", "conventional_cell_ang": [[4.41, 0.0, 0.0], [0.0, 4.41, 0.0], [0.0, 0.0, 2.87]], "supercell_ang": [[8.821, 8.821, 8.609], [8.821, -8.821, -8.609], [-8.821, 8.821, -8.609]], "lowest_form": ["As 0.00 0.00 0.00", "O 0.83 -0.72 1.37", "O -1.33 -1.23 -0.05", "O 0.83 -0.75 -1.43", "O -0.91 0.94 1.30", "O -0.92 0.84 -1.44", "O 1.20 1.48 -0.09", "Ge -0.06 0.15 2.84", "Ge 0.00 -0.01 -2.96", "Ge -0.73 2.56 -1.48", "O 1.33 -2.94 -0.04", "O 3.04 -1.24 -0.04", "O -1.36 -1.22 2.81", "Ge -2.21 -2.15 1.42", "Ge 2.24 -2.14 1.39", "O 1.27 1.50 2.79", "Ge 2.24 -2.15 -1.47", "Ge -2.22 -2.16 -1.49", "O -1.37 -1.26 -2.90", "O 1.22 1.51 -2.85", "Ge 2.16 2.36 1.40", "O -3.20 1.47 -0.06", "O -1.34 3.26 0.00", "Ge 2.32 2.26 -1.49", "Ge -2.30 2.37 1.36", "O -0.86 -3.44 1.39", "O -0.87 -3.44 -1.47", "O 3.49 0.99 1.36", "O -3.54 -0.77 1.42", "O 3.53 0.93 -1.47", "O -3.58 -0.79 -1.48", "O 0.72 3.64 -1.47", "O 0.82 3.74 1.37", "O -3.07 -2.93 -0.03", "O 1.31 -2.91 2.82", "O 3.01 -1.20 2.81", "Ge -0.01 -4.31 -0.04", "O 1.32 -2.92 -2.91", "O 2.97 3.18 -0.06", "O 3.02 -1.22 -2.90", "O 0.81 -0.69 4.25", "Ge 4.41 0.10 -0.03", "O -3.09 1.48 2.78", "O -1.38 3.18 2.77", "O -0.91 1.00 4.24", "Ge -4.46 -0.09 0.03", "O -0.92 0.97 -4.28"], "highest_saddle": ["As 0.00 0.00 0.00", "O 1.05 -1.34 -0.07", "O 0.54 0.94 1.35", "O 0.52 0.90 -1.43", "O -1.17 -0.72 1.20", "O -1.18 -0.76 -1.40", "O -1.74 1.43 -0.12", "Ge -2.62 0.05 -0.76", "Ge -0.39 0.06 2.81", "Ge -0.30 0.09 -2.97", "O 2.70 1.42 -0.07", "O 0.95 -1.29 2.76", "Ge 1.91 -2.22 1.41", "O 1.01 3.15 -0.07", "O 0.96 -1.29 -2.90", "Ge 1.92 -2.23 -1.54", "Ge 1.94 2.37 1.37", "Ge 1.94 2.37 -1.49", "O -1.72 -3.05 -0.08", "O -1.75 1.39 2.73", "O 3.17 -0.81 1.36", "O 3.18 -0.81 -1.50", "O -1.77 1.41 -2.81", "O -3.43 -1.37 -0.12", "Ge -2.61 -2.32 1.39", "O 0.50 -3.50 1.35", "Ge -2.62 2.37 1.39", "O 0.50 -3.50 -1.50", "Ge -2.54 2.66 -1.57", "Ge -2.65 -2.58 -1.56", "O -1.22 3.61 1.33", "O 2.71 -3.03 -0.07", "Ge 4.07 0.05 -0.07", "O 2.68 1.41 2.78", "O -1.14 3.70 -1.49", "O 2.67 1.41 -2.91", "O -3.94 0.85 1.22", "O 0.97 3.11 2.78", "O 0.45 0.91 4.21", "O -3.99 0.90 -1.45", "O 0.98 3.12 -2.91", "O -1.69 -3.00 2.78", "Ge -0.30 -4.43 -0.07", "O -1.25 -0.80 4.20", "O 0.47 0.95 -4.36"]}, "warnings_in_any_run_including_those_set_aside": {"cutoff_below_recommended": "The cutoff of 420 eV is below the recommended 500 eV.", "neb_end_point": "The last end point is at least 0.235 eV higher than another geometry on the same side of the energy maximum, so the barrier from this end point is underestimated.", "lost_moment": "An atom or the cell lost its initial magnetic moment."}, "run_times": ["a first look at one charge, with several r²SCAN relaxations side by side, in our DFT code (97 atoms): 202 s on 16 vCPUs (AMD EPYC).", "a stretch of the search, which is many r²SCAN relaxations and elastic bands, in our DFT code, 3 runs (97 to 289 atoms): 3,124 to 6,343 s each on 16 vCPUs (AMD EPYC).", "r²SCAN single point, in our DFT code, 2 runs (97 atoms): 19 to 21 s each on 16 vCPUs (AMD EPYC).", "r²SCAN single point, at the higher cutoff and on the finer mesh, in our DFT code, 6 runs (289 atoms): 345 to 396 s each on 16 vCPUs (AMD EPYC).", "relaxations in r²SCAN and then in HSE06, in our DFT code, 3 runs (97 atoms): 84 to 103 s each on 16 vCPUs (AMD EPYC).", "elastic bands in r²SCAN and then in HSE06, with their ends' relaxations, in our DFT code, 3 runs (97 atoms): 290 to 486 s each on 16 vCPUs (AMD EPYC).", "HSE06 single point, in our DFT code (97 atoms): 63 s on 16 vCPUs (AMD EPYC).", "r²SCAN single points that test a closed shell against spin-polarised states, in our DFT code, 3 runs (97 to 289 atoms): 46 to 374 s each on 16 vCPUs (AMD EPYC)."]}